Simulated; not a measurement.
{"film": "amorphous In–Ga–Zn oxide (In:Ga:Zn = 2:1:1)", "defect": "one added F", "series": "Added F atoms in amorphous In–Ga–Zn oxide (In:Ga:Zn = 2:1:1), from site to site", "method": "Plane-wave PAW DFT in our DFT code, at the one k-point (¼, ¼, ¼) and at the film's own fixed lattice. r²SCAN found the structures, with the middle of a smooth cutoff at 330 eV in the searches and then at 540 eV. HSE06, DD-PBE0 and HISS are single points at those structures, at 510 eV. DD-PBE0 has 1/ε∞ = 0.267 of exact exchange, by the film's calculated ε∞, and HISS is a double range-separated hybrid. An even number of electrons was relaxed without spin, and then tested for a lower magnetic state in r²SCAN, but not in the hybrids. \"HSE06, relaxed\" is no single point, but has each structure converged again in HSE06. At each charge DFT relaxed starting structures about the site. Where a first round of those gave a form of the wanted sort, with an even number of electrons, a learned potential proposed more. The lowest form of that sort was taken, which needn't be the lowest in the cell. Where hops were searched, it then settled, step by step, into any lower minimum that it reaches with its charge kept, either over less than 0.2 eV or, if that minimum is no hop away, by a way no higher than its lowest hop. The film wasn't annealed about it. Only the ion F⁻ was searched, between the film's atoms or in the place of an O that it pushes out. The first starts lay within about 3.5 Å of the chosen O, and were followed wherever they relaxed to. A formation energy has the Fermi level at the same method's conduction edge, counts F from ½F₂ at rest, and has Kumagai and Oba's correction for a charge's images. The edges are from a 2×2×2 mesh through Γ. Electrons that spread over more than a quarter of the atoms are the band's, and give no value. Atoms' charges and spins, lengths and harmonic wavenumbers are r²SCAN's, the last with all but the defect's own atoms held. A free energy adds the ideal gases, those atoms' modes and an O₂'s spin states, less the chosen O's three modes for each O of the film that those atoms include or replace, and no other change in the film's vibrations or edges. To see whether the glass itself had relaxed, each of r²SCAN's forms was undone and relaxed, which can miss a gain. A form one hop away wasn't, and may include one. It's the end of a hop that was recorded, and others may end lower. In, Ga and Zn count as bonded to O, F or N within 2.65, 2.35 and 2.5 Å, and to Cl within 0.35 more. Two anions are bonded within 2.1 Å, or 2.3 with Cl. A metal's count of O leaves out an added O₂. Its bond to O is broken or made if it passes that length by 0.15 Å on both sides. Coordinates are in Å from the middle of the defect's anions, or from the O that has most of a lone hole, as are a form's distances to the chosen site and to other forms. The film's change leaves out any atom that is added or taken out, with its bonds.", "film's_making": "The film is modelled by 8 cubic, periodic and stoichiometric cells of 171 atoms, with no surface and no hydrogen of their own. A learned potential cooled each from a melt, at 10 K/ps from 1,900 to 700 K, at no pressure. r²SCAN relaxed the cells to zero pressure, though a cube keeps a shear stress of about 1 GPa, and aged them: it put a vacancy (neutral, and +2) or a proton at each O, or a hydride beside each metal atom, relaxed, undid that and relaxed again, and kept any form that was over 0.04 eV lower with no O–O or metal–metal bond. A wider search can still find lower ones. A sputtered or ALD film isn't made so, and its structure may differ.", "known_errors": "At 30 sites of ten such defects in three compositions, r²SCAN's search was repeated with up to twice the starts and other random shakes. Of their 55 forms, 51 kept their energy within 0.05 eV. The other four differed by 0.3 to 0.5 eV (20 to 35% of r²SCAN's mean gap), two each way, so a search can miss a lower form. In cells four times as large, relaxed again in r²SCAN at the lower cutoff and with no new search, 55 formation energies moved by 0.13 eV, and 39 levels by 0.12 (root mean squares; both about 9% of that gap). Those of charged added O, of two holes and of two trapped electrons moved by up to 0.5. At the same structures, 16 r²SCAN levels differed in VASP by 0.04 eV, and 47 formation energies by 0.08 (root mean squares; 3 and 6% of that gap).", "lab_check": "No energy or level of this defect in an amorphous film was compared with a measurement, so those and their trends with composition are unchecked. In crystals, the enthalpies of making ZnF₂ and GaF₃ from their metals' oxides and F₂, with O₂ given off, were compared with measured ones, at 298 K and with r²SCAN's harmonic modes. HSE06's were 2.5% off (0.05 eV for each F; a root mean square), within our bar of 0.2 eV, r²SCAN's and DD-PBE0's 3%, and HISS's 6%. HSE06's gap of amorphous InGaZnO₄ is 21% under measured ones, and DD-PBE0's and HISS's are 8 to 9% over.", "cell": {"atoms": "In36 Ga18 Zn18 O99", "side_Å": 13.19, "film's_density_g/cm³": 6.1}, "site": "cell 5, site 146, an O that was chosen at random, apart from its cell's others", "cell's_gap_eV": {"r²SCAN": 1.26, "HSE06": 2.34, "DD-PBE0": 3.2, "HISS": 3.25, "HSE06, relaxed": 2.39}, "calculated_static_permittivity_in_the_correction": 13.8, "charges": [{"charge": "−1", "starting_structures": "45", "it_is": "a fluoride ion", "its_anions": [{"atom": "F", "its_metals_(and_how_many_O_each_has)": "In at 2.14 Å (5 O), In at 2.22 Å (4 O)", "Bader_charge_e": -0.78}], "from_the_chosen_site_Å": 6.12, "film's_change": {"furthest_move": "O by 0.54 Å", "move_over_0.5_Å": "1 O"}, "atoms_within_3.5_Å_xyz": "F 0.00 0.00 0.00; In -1.54 -0.71 1.31; In -0.08 0.61 -2.13; O -2.46 1.13 0.73; O 0.19 -1.43 -2.45; O -1.29 -2.65 0.34; O -2.19 0.31 -2.11; O -0.17 2.67 -1.68; Zn -1.17 -2.47 -1.61; O -0.43 -1.15 3.13; O 2.73 -0.44 -2.10", "its_own_atoms'_wavenumbers_cm⁻¹": [343, 235, 182], "formation_energy_eV": {"r²SCAN": -3.33, "HSE06": -3.23, "DD-PBE0": -3.61, "HISS": -3.71, "HSE06, relaxed": -3.26}, "of_which_the_images'_correction_in_r²SCAN_eV": 0.11, "to_add_for_a_free_energy_eV": {"against": "1 bar of F₂", "100 °C": 0.31, "250 °C": 0.43}}], "note_on_the_runs": "A run of rough relaxations has up to four, with the time of all and the steps of the longest.", "run_times": ["rough r²SCAN relaxations of a search, in our DFT code, 13 runs (171 to 172 atoms): 186 to 2,138 s each on 4 vCPUs (AMD EPYC, Intel Xeon).", "relaxations with a learned potential, and not DFT (172 atoms): 8 s on one shared H100.", "r²SCAN relaxation and single point, in our DFT code, 2 runs (171 to 172 atoms): 189 to 278 s each on 8 vCPUs (AMD EPYC, Intel Xeon).", "single points in HSE06, DD-PBE0, HISS, with the search for lower states, in our DFT code, 2 runs (171 to 172 atoms): 44 to 45 s each on one H100.", "HSE06 relaxation and single point, in our DFT code (172 atoms): 37 s on one H100.", "r²SCAN force constants by finite differences, in our DFT code, 2 runs (171 to 172 atoms): 255 to 406 s each on 8 vCPUs (AMD EPYC, Intel Xeon).", "the molecule F₂ in each method, with its modes, in our DFT code (2 atoms): 270 s on 8 vCPUs (AMD EPYC).", "rough r²SCAN relaxations of a search, in our DFT code (171 atoms): 49 s on 8 vCPUs (AMD EPYC).", "HSE06 relaxation and single point, in our DFT code (171 atoms): 23 s on one H200.", "single points in r²SCAN, HSE06, DD-PBE0, HISS, with the search for lower states, in our DFT code (171 atoms): 144 s on one H200.", "single points in HSE06, with the search for lower states, in our DFT code (171 atoms): 37 s on one H200."]}